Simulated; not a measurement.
{"formula": "CeFe2Ge2", "space_group": "I4/mmm", "property": "Bader charges", "method": {"name": "r²SCAN, with Bader's analysis of the density", "program": "our DFT code", "known_error": "In our tests on over 100 crystals, our DFT code's and VASP's mean charges of an element differed by 0.01 e in the median, and by about 0.3 e at most, in perchlorates, where our DFT code's match a calculation with all the electrons."}, "notes": ["A Bader charge is not an oxidation state: in a salt it's usually smaller, and in an alloy it also counts how the atoms share the space.", "Our own script averages the atoms' charges, and gives any maximum of the density on a bond between two like atoms of a non-metal or metalloid to those atoms.", "Electrons between the atoms, as in an electride, count as an atom's unless the density has a maximum there.", "The remaining notes are on the crystal's structure and ground state.", "r²SCAN leaves the 4f electron of trivalent Ce at the Fermi level, which can make an insulator a metal. A partly filled 4f shell has several states in r²SCAN, and a calculation can end in one that is up to 0.1 eV per atom above the lowest. r²SCAN puts the magnetic metals Cr, Fe and Co too low in energy beside many of their compounds, so one that has been made can seem unstable, most of all where that element is among its competing phases.", "r²SCAN can give a metal moments that are too large, or that the real one lacks, and can choose the wrong order."], "structure": {"cell": {"a": 3.998, "c": 11.011}, "sites": [["Ce", "2a", 0, 0, 0], ["Fe", "4d", 0, 0.5, 0.25], ["Ge", "4e", 0, 0, 0.3825]], "relaxed_in": "r²SCAN", "starting_structure": "a calculated one from the Materials Project"}, "values": {"mean_charges_e": {"Ce": 1.46, "Fe": 0.19, "Ge": -0.93}, "mean_basin_volumes_Å3": {"Ce": 20.1, "Fe": 13.9, "Ge": 20.0}}, "ground_state": {"method": "r²SCAN", "program": "our DFT code", "energy_above_hull_meV_per_atom": 2, "magnetic_order": "ferromagnetic"}, "run_times": {"this_property": ["Our DFT code, r²SCAN single point with Bader charges (5 atoms, 972 k-points, spin-polarised): 2.3 min on 4 vCPUs (AMD EPYC)."]}}